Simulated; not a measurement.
{"formula": "C2H8NNaO6P2", "space_group": "P-1", "property": "dielectric response", "method": {"name": "r²SCAN perturbation theory for the field, and r²SCAN+rVV10 finite displacements for the vibrations, at 0 K", "program": "dft"}, "notes": ["Any group that turns in the real crystal, and would add to the static permittivity, is held here in one orientation.", "The indices and the reflectance, at normal incidence, hold well below the gap and above the vibrations, and the polarisability is by Clausius and Mossotti's relation. A single permittivity is a mean over directions, and the single index and the reflectance follow from the mean electronic permittivity. The principal indices are listed lowest first, and the birefringence is their spread.", "Tensors have x along a and y in the plane of a and b, and a Born tensor is that of the atom at its site's listed position, with a row for each direction of the field. An element's sites are numbered in the structure's order.", "The listed frequencies are harmonic, at Γ and transverse, with each degenerate set given once. Stability away from Γ wasn't calculated.", "The remaining notes are on the crystal's structure and ground state.", "The gap in r²SCAN+rVV10 is typically 20 to 30% too narrow, by our tests."], "caution": "Some of these results are doubtful; see the notes after them.", "structure": {"cell": {"a": 5.502, "b": 7.965, "c": 8.99, "alpha": 98.56, "beta": 101.96, "gamma": 101.45}, "sites": [["Na", "2i", 0.0506, 0.3711, 0.3499], ["C", "2i", 0.2536, 0.1966, 0.7687], ["C", "2i", 0.3002, 0.2928, 0.9362], ["P", "2i", 0.3483, 0.9878, 0.7675], ["P", "2i", 0.4044, 0.3437, 0.6532], ["O", "2i", 0.1703, 0.8855, 0.8591], ["O", "2i", 0.2413, 0.4721, 0.6332], ["O", "2i", 0.2728, 0.8823, 0.6045], ["O", "2i", 0.3138, 0.5941, 0.2754], ["O", "2i", 0.3485, 0.2223, 0.4852], ["O", "2i", 0.3742, 0.9749, 0.1481], ["N", "2i", 0.028, 0.844, 0.3009], ["H", "2i", 0.0824, 0.8962, 0.4183], ["H", "2i", 0.0983, 0.7314, 0.289], ["H", "2i", 0.1316, 0.9254, 0.2441], ["H", "2i", 0.23, 0.4118, 0.9389], ["H", "2i", 0.2014, 0.2111, 1.0031], ["H", "2i", 0.2473, 0.9162, 0.9757], ["H", "2i", 0.4998, 0.188, 0.4549], ["H", "2i", 0.5033, 0.328, 0.9927]], "relaxed_in": "r²SCAN+rVV10", "starting_structure": "a measured one from the Crystallography Open Database"}, "values": {"static_permittivity": 4.47, "electronic_permittivity": 2.46, "ionic_permittivity": 2.01, "refractive_index": 1.57, "principal_refractive_indices": [1.538, 1.583, 1.585], "birefringence": 0.047, "reflectance_below_the_gap": 0.049, "electronic_polarisability_Å3_per_formula_unit": 14.5, "static_permittivity_tensor": [[4.61, -0.04, -0.14], [-0.04, 3.88, -0.19], [-0.14, -0.19, 4.93]], "electronic_permittivity_tensor": [[2.5, -0.03, 0], [-0.03, 2.38, -0.02], [0, -0.02, 2.5]], "born_charges_e": [{"site": "Na", "mean": 1.13, "tensor": [[1.13, 0.06, 0.09], [-0.01, 1.26, -0.06], [0.1, 0.02, 1.01]]}, {"site": "C1", "mean": -0.27, "tensor": [[0.11, 0.08, 0.27], [0.07, -0.61, 0.11], [0.26, 0.17, -0.3]]}, {"site": "C2", "mean": -0.07, "tensor": [[-0.13, -0.02, -0.14], [0.04, -0.08, 0], [0.06, 0.01, 0]]}, {"site": "P1", "mean": 2.89, "tensor": [[2.67, -0.08, 0.06], [-0.13, 2.74, 0.12], [0.09, -0.12, 3.26]]}, {"site": "P2", "mean": 2.78, "tensor": [[2.89, -0.01, -0.05], [0.01, 2.66, -0.11], [-0.09, -0.02, 2.78]]}, {"site": "O1", "mean": -1.52, "tensor": [[-1.13, -0.25, 0.1], [-0.32, -1.35, 0.46], [0.27, 0.5, -2.09]]}, {"site": "O2", "mean": -1.44, "tensor": [[-1.52, 0.36, -0.11], [0.52, -1.71, 0.31], [-0.07, 0.19, -1.08]]}, {"site": "O3", "mean": -1.64, "tensor": [[-1.37, 0.26, 0.15], [0.24, -1.26, -0.48], [0.16, -0.47, -2.27]]}, {"site": "O4", "mean": -1.48, "tensor": [[-2.15, -0.1, -0.19], [-0.13, -1.23, -0.05], [-0.22, -0.02, -1.06]]}, {"site": "O5", "mean": -1.43, "tensor": [[-1.38, 0.23, 0.47], [0.27, -1.06, -0.32], [0.58, -0.42, -1.84]]}, {"site": "O6", "mean": -1.65, "tensor": [[-2.06, -0.09, -0.36], [-0.06, -0.94, 0.21], [-0.48, 0.07, -1.94]]}, {"site": "N", "mean": -0.8, "tensor": [[-1.07, 0.06, 0.11], [0.01, -0.63, 0.04], [-0.09, 0.1, -0.7]]}, {"site": "H1", "mean": 0.52, "tensor": [[0.31, -0.02, 0.27], [0, 0.3, 0.04], [0.18, -0.02, 0.97]]}, {"site": "H2", "mean": 0.58, "tensor": [[0.96, -0.55, -0.1], [-0.3, 0.55, 0], [-0.01, -0.06, 0.23]]}, {"site": "H3", "mean": 0.57, "tensor": [[0.92, 0.35, -0.43], [0.23, 0.42, -0.16], [-0.25, -0.15, 0.38]]}, {"site": "H4", "mean": 0.03, "tensor": [[0.07, 0.13, 0.01], [0.14, -0.05, 0.02], [0.04, -0.01, 0.08]]}, {"site": "H5", "mean": 0.05, "tensor": [[0.12, -0.09, 0.06], [-0.07, 0.03, 0.01], [0.07, 0, 0.01]]}, {"site": "H6", "mean": 0.87, "tensor": [[0.41, 0, 0.26], [-0.04, 0.29, -0.3], [0.29, 0, 1.91]]}, {"site": "H7", "mean": 0.78, "tensor": [[1.27, -0.29, -0.4], [-0.42, 0.48, 0.17], [-0.8, 0.23, 0.61]]}, {"site": "H8", "mean": 0.07, "tensor": [[-0.04, -0.03, -0.05], [-0.05, 0.18, -0.01], [-0.09, 0, 0.07]]}], "infrared_active_frequencies_cm-1": [93, 135, 139, 146, 164, 187, 193, 223, 239, 250, 258, 268, 275, 311, 319, 356, 361, 398, 426, 451, 471, 502, 533, 534, 554, 639, 775, 776, 883, 894, 922, 932, 1003, 1044, 1072, 1090, 1115, 1160, 1197, 1215, 1245, 1274, 1282, 1398, 1464, 1482, 1578, 1648, 1657, 2782, 3006, 3036, 3046, 3108, 3135, 3149, 3256], "permittivity_that_each_adds": [0.03, 0.1, 0.05, 0.13, 0.1, 0.19, 0.11, 0.0, 0.1, 0.16, 0.0, 0.01, 0.06, 0.01, 0.02, 0.1, 0.03, 0.02, 0.01, 0.04, 0.13, 0.04, 0.05, 0.01, 0.01, 0.01, 0.01, 0.03, 0.05, 0.02, 0.0, 0.03, 0.0, 0.0, 0.04, 0.03, 0.01, 0.04, 0.03, 0.02, 0.0, 0.03, 0.0, 0.0, 0.0, 0.0, 0.02, 0.0, 0.0, 0.05, 0.02, 0.0, 0.02, 0.0, 0.01, 0.0, 0.01], "other_optical_frequencies_cm-1": [75, 90, 96, 102, 144, 150, 167, 182, 185, 209, 212, 233, 238, 241, 254, 268, 282, 304, 341, 363, 399, 425, 452, 468, 483, 527, 537, 549, 657, 774, 811, 873, 909, 925, 935, 1005, 1030, 1051, 1081, 1112, 1171, 1187, 1215, 1244, 1264, 1326, 1391, 1480, 1503, 1579, 1642, 1660, 2699, 2986, 3040, 3050, 3109, 3135, 3146, 3241], "highest_polar_longitudinal_frequency_cm-1": 3273}, "ground_state": {"method": "r²SCAN+rVV10", "program": "dft", "energy_above_hull_meV_per_atom": 82, "magnetic_order": "none"}, "notes_on_the_results": {"notes": ["Light that passes straight through the layers has indices of 1.539 and 1.584, which differ by 0.046.", "For a field straight across the layers the static permittivity is 4.93. Of the 2.01 that the ions add to the mean permittivity, 0.19 comes from the vibration at 187 cm⁻¹ (kinetic energy 52% Na and 32% O). The lowest vibration that adds 0.1 or more is at 135 cm⁻¹ (53% O, 24% Na and 11% P), and adds 0.10. The polar vibrations' mean frequency, weighted by what each adds and taken over inverse squares, is 239 cm⁻¹. That leaves out those under 135 cm⁻¹, which together add only 0.03.", "The lowest optical vibration's kinetic energy is 56% O and 28% P, and the highest one's 93% H.", "A proton lies in a short hydrogen bond, which harmonic vibrations describe poorly.", "The structure's symmetry forbids piezoelectricity."], "on_the_method": {"known_error": "In our tests against measurements, in r²SCAN, electronic permittivities of main-group and closed-shell compounds were typically 4% too high (65 crystals), and static ones under 20 were 4% off (85, mostly measured at room temperature), but no tested crystal was molecular or hydrogen-bonded."}}, "run_times": {"this_property": ["r²SCAN+rVV10 finite-difference Γ-point phonons with their ground state (40 atoms, 24 k-points): 11 min on 16 vCPUs (Intel Xeon).", "r²SCAN DFPT permittivity and Born charges with their ground state (40 atoms, 24 k-points, further k-points of its own for the field's response): 17 s on 16 vCPUs (Intel Xeon).", "Together these used 3.1 vCPU-hours."]}}